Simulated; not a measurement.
{"property": "hyperfine couplings of a paramagnetic defect, as ESR and ENDOR would see them", "host": "monoclinic HfO₂", "formula": "HfO2", "defect": "Si on a site of Hf next to an interstitial O", "symbol": "Si_Hf–O_i", "charge": -1, "spin_S": "1/2", "method": "Every coupling is calculated by DFT, and not measured, in the plane-wave PAW program VASP 6.6.1 (a patched build), with the tensors as in Szász, Hornos, Marsman and Gali (Phys. Rev. B 88, 075202). Each is under its method's name: the screened hybrid HSE06; DD-PBE0, an unscreened hybrid with a share of 1/ε∞ = 0.22 of exact exchange (with ε∞ from r²SCAN in our DFT code); the meta-GGA r²SCAN; or the GGA PBEsol. With less exact exchange a trapped carrier tends to spread further. The cell has 144 sites, on r²SCAN's lattice from our DFT code, with the Γ point alone, a cutoff of 400 eV and the PAW files Hf_sv, O and Si_GW. The starting structure and the spin came from an earlier search over sites, shapes and spins, in r²SCAN and HSE06 in our DFT code. HSE06 relaxed it at that spin, aiming at forces under 0.05 eV/Å. Each method was then made self-consistent at that one structure and spin, from HSE06's orbitals. The contact term includes VASP's perturbative term for the core's polarisation at O, which VASP finds with a GGA's potential in every method. It leaves out the frozen core's polarisation at Hf and Si. No quadrupole coupling is given for Hf, as the field gradient there depends too much on the PAW file or on spin–orbit coupling. The calculation is scalar-relativistic, with no spin–orbit coupling, and so has no g shift and no orbital term. It has no vibrations either. Nuclear spins, moments and abundances are from EasySpin's table, after Stone (IAEA INDC(NDS)-0658 and 0650).", "lab_check": "For nuclei other than transition-metal guests' own, the method passed its check against 73 measured couplings of 45 centres: HSE06's median error in a coupling's size was 7%, with 65 within 30%. DD-PBE0's was 7%, r²SCAN's 10% and PBEsol's 19%. HSE06's median error in 16 measured quadrupole couplings' sizes was 8%, and 58 of 71 centres had the point group of their source's model. Signs weren't checked, and many of the measured values were read from abstracts or from others' tables. Another 8 measured centres have no finished calculation.", "known_error": "In tests in HSE06 on a few centres, the largest coupling of the atom with the most spin changed by up to 7% in a cell twice as large (5 centres, in SiC, AlN, Si₃N₄ and HfO₂), by up to 3% with a higher cutoff and finer grids (9 centres), and by under 1% when relaxed further (10). In the first two of those tests, weaker couplings changed by up to 11% and 6%. All of those were at the Γ point. For five more centres in smaller cells of InGaZnO₄, In₂O₃ and ZnO, three of them at a mean-value point, the higher cutoff and finer grids changed none by over 4%. In narrower gaps the spin reaches further, and the errors are larger: for Se⁺ in Si, in PBEsol, 512 sites on a mesh changed the nearest Si's coupling by about 20%, and a weaker one by over a factor of two. Each PAW file was tested on a few small radicals or free ions, against all-electron X2C in PySCF in the same functional, with the coupling's operator by our own code. Each isotope below has VASP's error in a for the worst test with s-like spin, and for the worst with pure p or d spin, whose a comes from polarisation alone, where there was such a test. Those errors are percentages of the all-electron HSE06 value, and a positive one lies on the side away from zero. With p or d spin, much of r²SCAN's and PBEsol's difference from HSE06 in a is this error in the core's treatment, so b and the atoms' spins compare the functionals more fairly. The field gradients weren't tested in that way. Quadrupole couplings of B, Zn, Ga, Ge and In may be somewhat off. Searching 61 defects again, with three times the random moves, found a lower state at 7 of their 183 stable charges (4%).", "definitions": "Couplings are for H = S·A·I, with the state's whole spin S, and include the sign of the isotope's magnetic moment. The isotropic part a is the contact term. The axial part b is half of the dipolar principal value of largest size, so an axial tensor has a + 2b along its axis and a − b across it. At g = 2, 28.0 MHz splits a line by 1 mT. Vzz is the electric field gradient's principal value of largest size, and η is |Vxx − Vyy|/|Vzz|. In the methods other than HSE06, b and Vzz are from the principal values whose axes lie nearest to HSE06's. An atom's spin is the net spin, in electrons, of all the space that is nearer to it than to any other atom, so a vacancy's is shared among its neighbours. The parts by angular momentum are those within its PAW sphere, which misses much of a diffuse orbital and can take in some of a neighbour's. Places are in Å from the defect's middle. They and the axes are in the Cartesian frame of the primitive cell below. A small v is a vacancy.", "notes": ["In the search this charge was never the lowest, at any Fermi level in the gap, so it would be seen only out of equilibrium, as after light or irradiation."], "structure_in_HSE06": {"in_words": "One Si lies 0.71 Å from a 7-fold site of Hf, with 4 O at 1.63 to 1.66 Å. One O lies between the sites, with 1 Si at 1.63 Å, 4 O at 1.98 to 2.56 Å and 1 Hf at 2.23 Å. Those two atoms are 1.63 Å apart.", "atoms_as_element_x_y_z_spin": ["Si 0.80 -0.11 0.11 0.01", "O -0.80 0.11 -0.11 0.46", "O 1.45 1.00 -0.89 0.00", "O 1.82 -1.40 0.16 0.00", "O 1.01 0.35 1.69 0.00", "O -1.80 1.01 1.34 0.47", "Hf -1.90 1.99 -0.59 -0.01", "O -1.06 0.88 -2.22 0.03", "O -1.01 -2.13 1.20 0.00", "O -0.50 -1.98 -1.68 0.01", "Hf 2.72 -0.88 2.13 0.00", "Hf -2.43 -0.90 2.09 -0.01", "O -3.23 -1.55 0.23 0.00"]}, "spin_on_all_atoms_by_element": {"HSE06": {"Hf": -0.02, "O": 1.01, "Si": 0.01}, "DD-PBE0": {"Hf": -0.02, "O": 1.0, "Si": 0.01}, "r²SCAN": {"Hf": -0.01, "O": 1.0, "Si": 0.01}, "PBEsol": {"Hf": 0.0, "O": 0.99, "Si": 0.01}}, "isotopes": {"¹⁷O": {"I": "5/2", "γ/2π_MHz/T": -5.774, "Q_barn": -0.0256, "natural_abundance_percent": 0.038, "tests_on_radicals": {"with s-like spin": {"all_electron_a_in_HSE06_MHz": -275, "VASP's_error_percent": {"HSE06": 3, "r²SCAN": 15, "PBEsol": 6}}, "with pure p spin": {"all_electron_a_in_HSE06_MHz": -58.8, "VASP's_error_percent": {"HSE06": 5, "r²SCAN": 69, "PBEsol": 19}}, "VASP's_error_in_b_in_HSE06_percent": 2}}, "²⁹Si": {"I": "1/2", "γ/2π_MHz/T": -8.465, "natural_abundance_percent": 4.6832, "tests_on_radicals": {"with s-like spin": {"all_electron_a_in_HSE06_MHz": -416, "VASP's_error_percent": {"HSE06": 1, "r²SCAN": -5, "PBEsol": 2}}, "with pure p spin": {"all_electron_a_in_HSE06_MHz": -145, "VASP's_error_percent": {"HSE06": 3, "r²SCAN": -15, "PBEsol": 8}}, "VASP's_error_in_b_in_HSE06_percent": -1}}, "¹⁷⁷Hf": {"I": "7/2", "γ/2π_MHz/T": 1.728, "Q_barn": 3.37, "natural_abundance_percent": 18.6, "tests_on_radicals": {"with pure d spin": "none", "with s-like spin": {"all_electron_a_in_HSE06_MHz": 511, "VASP's_error_percent": {"HSE06": 10, "r²SCAN": 10, "PBEsol": 12}}, "VASP's_error_in_b_in_HSE06_percent": -7}}}, "about_the_shells": "No symmetry was imposed on the runs. The approximate point group has those of the crystal's operations that keep the nearby atoms within 0.07 Å (0.2 Å in a flexible network, if its bonds match), and the main spins and their couplings within 15%, in HSE06 or on a mesh if one was run. Spins and tensors are averaged over it, since the supercell and its k-point often have less symmetry than the defect. Where they split like nuclei by more than that, the group found is too low. A shell is the nuclei of one element that lie about as far from the defect's middle and whose principal values match within about 5% of the largest, by symmetry or by chance. Its values are their mean, and its place, neighbours and axis are those of one of them. Only the defect's own atoms, those with the most spin and the most strongly coupled are given, and none that lies nearly as close to the defect's image in the next cell. The values are for one frozen structure, whose spin can be gathered on fewer atoms than ESR finds. A real centre that hops or tunnels between like distortions shows their average, and one on another of the host's sites may differ.", "approximate_point_group": "C1", "shells": [{"nucleus": "¹⁷O", "count": 1, "role": "the defect's own", "place_Å": "-0.80 0.11 -0.11", "from_the_nearest_atom_with_the_most_spin_Å": 1.98, "neighbours": "1 Si at 1.63 Å and 1 Hf at 2.23 Å", "spin_on_each_atom": {"HSE06": 0.464, "DD-PBE0": 0.462, "r²SCAN": 0.455, "PBEsol": 0.433}, "spin_in_its_sphere_in_HSE06": {"s": 0.014, "p": 0.405}, "isotropic_a_MHz": {"HSE06": -92.5, "DD-PBE0": -88.4, "r²SCAN": -109, "PBEsol": -64.1}, "core's_part_of_a_in_HSE06_MHz": 66.8, "axial_b_MHz": {"HSE06": -79.0, "DD-PBE0": -78.6, "r²SCAN": -77.4, "PBEsol": -71.6}, "principal_values_in_HSE06_MHz": [-250, -14.4, -12.5], "axis_of_b_in_HSE06": "-0.28 0.28 0.92", "quadrupole_coupling_eQVzz/h_MHz": {"HSE06": -6.53, "DD-PBE0": -6.46, "r²SCAN": -6.12, "PBEsol": -5.56}, "η_in_HSE06": 0.71}, {"nucleus": "²⁹Si", "count": 1, "role": "the defect's own", "place_Å": "0.80 -0.11 0.11", "from_the_nearest_atom_with_the_most_spin_Å": 3.09, "neighbours": "4 O at 1.63 to 1.66 Å", "spin_on_each_atom": {"HSE06": 0.012, "DD-PBE0": 0.012, "r²SCAN": 0.011, "PBEsol": 0.015}, "spin_in_its_sphere_in_HSE06": {"s": -0.001, "p": 0.001, "d": 0.007}, "isotropic_a_MHz": {"HSE06": 6.9, "DD-PBE0": 6.16, "r²SCAN": 7.38, "PBEsol": 3.24}, "axial_b_MHz": {"HSE06": -2.33, "DD-PBE0": -2.34, "r²SCAN": -2.31, "PBEsol": -2.34}, "principal_values_in_HSE06_MHz": [10.1, 8.32, 2.25], "axis_of_b_in_HSE06": "0.67 0.20 0.72"}, {"nucleus": "¹⁷O", "count": 1, "role": "the one with the most spin in HSE06", "place_Å": "-1.80 1.01 1.34", "neighbours": "1 O at 1.98 Å and 3 Hf at 2.14 to 2.16 Å", "spin_on_each_atom": {"HSE06": 0.468, "DD-PBE0": 0.463, "r²SCAN": 0.444, "PBEsol": 0.412}, "spin_in_its_sphere_in_HSE06": {"s": 0.011, "p": 0.403}, "isotropic_a_MHz": {"HSE06": -63.8, "DD-PBE0": -60.4, "r²SCAN": -82.3, "PBEsol": -41.1}, "core's_part_of_a_in_HSE06_MHz": 66.9, "axial_b_MHz": {"HSE06": -77.8, "DD-PBE0": -77.0, "r²SCAN": -73.7, "PBEsol": -66.1}, "principal_values_in_HSE06_MHz": [-219, 14.4, 13.6], "axis_of_b_in_HSE06": "-0.60 0.47 0.65", "quadrupole_coupling_eQVzz/h_MHz": {"HSE06": -6.06, "DD-PBE0": -5.99, "r²SCAN": -5.57, "PBEsol": -4.97}, "η_in_HSE06": 0.15}, {"nucleus": "¹⁷⁷Hf", "count": 1, "place_Å": "-1.90 1.99 -0.59", "from_the_nearest_atom_with_the_most_spin_Å": 2.16, "neighbours": "8 O at 2.06 to 2.37 Å", "spin_on_each_atom": {"HSE06": -0.01, "DD-PBE0": -0.009, "r²SCAN": -0.009, "PBEsol": -0.007}, "spin_in_its_sphere_in_HSE06": {"p": -0.001, "d": -0.008}, "isotropic_a_MHz": {"HSE06": -18.7, "DD-PBE0": -18.0, "r²SCAN": -17.7, "PBEsol": -15.4}, "axial_b_MHz": {"HSE06": -0.56, "DD-PBE0": -0.54, "r²SCAN": -0.55, "PBEsol": -0.45}, "principal_values_in_HSE06_MHz": [-19.8, -18.3, -18.0], "axis_of_b_in_HSE06": "-0.57 0.74 -0.36"}, {"nucleus": "¹⁷O", "count": 1, "place_Å": "-1.06 0.88 -2.22", "from_the_nearest_atom_with_the_most_spin_Å": 3.64, "neighbours": "3 Hf at 2.00 to 2.14 Å and 1 O at 2.26 Å", "spin_on_each_atom": {"HSE06": 0.028, "DD-PBE0": 0.03, "r²SCAN": 0.041, "PBEsol": 0.053}, "spin_in_its_sphere_in_HSE06": {"s": 0.001, "p": 0.026}, "isotropic_a_MHz": {"HSE06": -5.84, "DD-PBE0": -5.76, "r²SCAN": -8.34, "PBEsol": -5.71}, "core's_part_of_a_in_HSE06_MHz": 4.34, "axial_b_MHz": {"HSE06": -5.48, "DD-PBE0": -5.7, "r²SCAN": -7.4, "PBEsol": -8.92}, "principal_values_in_HSE06_MHz": [-16.8, -0.46, -0.26], "axis_of_b_in_HSE06": "0.28 -0.54 0.80", "quadrupole_coupling_eQVzz/h_MHz": {"HSE06": 2.76, "DD-PBE0": 2.69, "r²SCAN": 2.44, "PBEsol": 1.99}, "η_in_HSE06": 0.28}, {"nucleus": "¹⁷O", "count": 1, "place_Å": "-0.50 -1.98 -1.68", "from_the_nearest_atom_with_the_most_spin_Å": 4.45, "neighbours": "3 Hf at 2.09 to 2.15 Å", "spin_on_each_atom": {"HSE06": 0.014, "DD-PBE0": 0.015, "r²SCAN": 0.017, "PBEsol": 0.021}, "spin_in_its_sphere_in_HSE06": {"s": 0.001, "p": 0.012}, "isotropic_a_MHz": {"HSE06": -7.26, "DD-PBE0": -7.24, "r²SCAN": -8.41, "PBEsol": -7.13}, "core's_part_of_a_in_HSE06_MHz": 1.92, "axial_b_MHz": {"HSE06": -2.6, "DD-PBE0": -2.65, "r²SCAN": -3.08, "PBEsol": -3.37}, "principal_values_in_HSE06_MHz": [-12.5, -4.69, -4.63], "axis_of_b_in_HSE06": "0.13 0.81 0.57", "quadrupole_coupling_eQVzz/h_MHz": {"HSE06": 1.06, "DD-PBE0": 1.04, "r²SCAN": 0.99, "PBEsol": 0.83}, "η_in_HSE06": 0.74}, {"nucleus": "¹⁷⁷Hf", "count": 1, "place_Å": "-2.43 -0.90 2.09", "from_the_nearest_atom_with_the_most_spin_Å": 2.14, "neighbours": "7 O at 2.04 to 2.27 Å", "spin_on_each_atom": {"HSE06": -0.007, "DD-PBE0": -0.007, "r²SCAN": -0.007, "PBEsol": -0.005}, "spin_in_its_sphere_in_HSE06": {"p": -0.001, "d": -0.006}, "isotropic_a_MHz": {"HSE06": -9.06, "DD-PBE0": -8.61, "r²SCAN": -8.25, "PBEsol": -6.13}, "axial_b_MHz": {"HSE06": -0.55, "DD-PBE0": -0.53, "r²SCAN": -0.53, "PBEsol": -0.38}, "principal_values_in_HSE06_MHz": [-10.2, -8.58, -8.43], "axis_of_b_in_HSE06": "0.37 0.78 -0.50"}, {"nucleus": "¹⁷⁷Hf", "count": 1, "place_Å": "-0.27 1.79 2.62", "from_the_nearest_atom_with_the_most_spin_Å": 2.14, "neighbours": "7 O at 2.06 to 2.20 Å", "spin_on_each_atom": {"HSE06": -0.001, "DD-PBE0": -0.001, "r²SCAN": 0.0, "PBEsol": 0.003}, "spin_in_its_sphere_in_HSE06": {"d": -0.002}, "isotropic_a_MHz": {"HSE06": -8.77, "DD-PBE0": -8.52, "r²SCAN": -9.05, "PBEsol": -7.49}, "axial_b_MHz": {"HSE06": 0.72, "DD-PBE0": 0.73, "r²SCAN": 0.73, "PBEsol": 0.82}, "principal_values_in_HSE06_MHz": [-10.0, -8.97, -7.33], "axis_of_b_in_HSE06": "0.74 -0.66 -0.14"}], "agreement_between_methods": {"about": "Each is against HSE06. The overlap is 1 − Σ|s − s′|/Σ(|s| + |s′|) over all atoms, and is 1 where their spins are the same. The counts and the mean are over the shells above that have a principal value of 5 MHz or more in HSE06, and the mean is of the changes' sizes, in the principal value whose axis lies nearest to that of HSE06's largest. DD-PBE0 has nearly HSE06's share of exact exchange in this host, so their agreement is little test.", "DD-PBE0": {"overlap_of_the_atoms'_spins": 0.99, "shells_with_the_same_sign_of_a": "8 of 8", "same_strongest_shell": true, "mean_change_in_the_largest_principal_value_percent": 3}, "r²SCAN": {"overlap_of_the_atoms'_spins": 0.97, "shells_with_the_same_sign_of_a": "8 of 8", "same_strongest_shell": true, "mean_change_in_the_largest_principal_value_percent": 11}, "PBEsol": {"overlap_of_the_atoms'_spins": 0.92, "shells_with_the_same_sign_of_a": "8 of 8", "same_strongest_shell": true, "mean_change_in_the_largest_principal_value_percent": 23}}, "host_crystal": {"space_group": "P2_1/c", "primitive_cell_Å": ["5.1136 0.0000 -0.0068", "0.0000 5.1816 0.0000", "-0.8647 0.0000 5.2237"], "supercell_matrix": [[-1, 2, -1], [1, 2, 1], [2, -1, -1]], "nearest_image_Å": 12.4}, "run_times": ["a rough start in PBEsol or PBEsol+U, an HSE06 relaxation, and the couplings in HSE06 and then in the three other methods, in VASP (145 atoms): 7,002 s on 16 vCPUs (Intel Xeon)."]}